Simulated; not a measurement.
{"material": "amorphous SiO₂/largely crystalline HfO₂ with an oxide layer of 75% Cs and 25% Ga", "family": "dipole layers between amorphous silica and largely crystalline hafnia", "design": {"dopant": "Ga", "codopant": "Cs", "share": 75}, "added_cations_1e14_per_cm2": {"Cs": 5.44, "Ga": 1.81}, "method": "Learned potentials made this structure. NEP89 quenched the two films, and PET-MAD relaxed them, and then, with every mass set to 25 u, melted the middle of the stack at 5000 K, held it at 3200 K for 4.5 ps, cooled it to 1400 K in 9 ps and then to 100 K, and relaxed it. r²SCAN at 500 eV (PAW, Γ point, dipole correction) then relaxed it for up to 12 steps, towards 0.12 eV/Å. Atoms tagged 0 stayed where the potentials put them, and those tagged 2 moved as one body. The undoped stacks' and crystalline oxides' values were calculated beforehand in the DFT code, with the same PAW files. A threshold shift is the vacuum step of a blank, which is the same stack with a layer of HfO₂, less this stack's.", "check_against_measurements": "This method missed its check: for six elements, differences between mean shifts were 0.32 V off, where 0.25 was allowed and predicting no change gives 0.44. That supports a large change's direction, and not its size. The other quantities are unchecked. No measured shift was compared for Cs. No measured shift was compared for Ga.", "limits": "There is no silicon channel, gate metal or fixed charge, and the layer was put at the interface by hand. The potentials have no explicit long-range electrostatics. PET-MAD's energies favour large dipoles more than r²SCAN's do, so it probably exaggerates differences between layers. The slab's free faces can set its gap. The melt's height is fixed by an assumed volume for each oxide, which the added thickness mostly repeats.", "note": "This is one small glass. Its step scatters from glass to glass by 0.6 to 1.2 V, depending on the layer, so only the mean of many is a prediction. A state's shares are as the DFT code divides it among the atoms, and another division would give other shares.", "zero_of_the_shifts": "The blank only adds HfO₂ to HfO₂, which should shift nothing, yet its vacuum step lies 0.26 ± 0.05 V from that of the stack with no layer, for an unknown cause. So the zero of these shifts is unsure by about that much, and those from the blank were mostly more negative than the measured ones.", "threshold_shift_of_all_cells_V": {"mean": -1.679, "standard_error": 0.126, "cells": 123, "mean_from_the_stack_with_no_layer": -1.419}, "r2SCAN": {"vacuum_step_hafnia_less_silica_eV": 0.537, "slab_gap_eV": 3.426, "highest_filled_state_shares": {"Si": 0.0, "O": 0.94, "Hf": 0.05, "Cs": 0.01, "Ga": 0.0}, "lowest_empty_state_shares": {"Si": 0.28, "O": 0.67, "Hf": 0.0, "Cs": 0.05, "Ga": 0.0}, "threshold_shift_V": -1.499, "largest_force_left_eV_per_angstrom": 0.081, "dopants": {"Cs": {"effective_coordination_number": 5.78, "oxygen_bond_angstrom": 3.145, "share_of_its_oxygens_on_Si": 0.77, "share_of_its_oxygens_on_Hf": 0.3}, "Ga": {"effective_coordination_number": 3.46, "oxygen_bond_angstrom": 1.824, "share_of_its_oxygens_on_Si": 0.14, "share_of_its_oxygens_on_Hf": 0.86}}, "Si_O_Si_bridges": 46, "oxygens_on_one_Si": 5, "O_O_bonds": 0}, "structure_from_the_learned_potentials": {"cell_angstrom": [10.5, 10.5, 30.0], "elements": "Si O Si O O Si Si O Si O O O O Si O Si O O O O Si O Si O O Si Si Si O O O O Si O O Si O O O Si O O O Si O Si O O O O O O O Si Si O O O O O O O Si Si Si O Si O O Si O O Hf Hf Hf Hf Hf O O O Hf Hf O Hf Hf O O O O O O Hf O O O O O O Hf Hf O Hf O O O O O O Hf O O O Hf O Hf O Hf Hf O O O O O Hf O Hf O O O O O Hf Hf O Hf Hf O O O O O O O O O Cs O O Cs O O Cs Cs Ga Ga Cs O Cs", "tags": "11110010100100000000010111100001010100101010001010110011000111111111001122212222211122112112121211111212111212122212112122121212122112212111212211111111111111", "positions_angstrom": [[7.616, 4.96, 8.952], [5.571, 5.32, 15.89], [2.99, 7.357, 13.421], [4.341, 6.58, 13.924], [0.617, 8.298, 5.721], [5.634, 7.336, 8.402], [4.247, 5.333, 15.013], [6.863, 6.361, 8.851], [0.182, 5.862, 9.236], [8.092, 10.269, 7.797], [0.619, 5.64, 5.857], [5.006, 8.048, 9.719], [3.835, 1.949, 5.231], [0.667, 4.243, 6.687], [4.625, 6.351, 7.576], [8.202, 0.136, 6.203], [4.425, 3.103, 7.472], [7.179, 9.641, 5.391], [0.771, 4.534, 8.285], [8.822, 2.155, 8.432], [4.677, 1.736, 8.311], [3.973, 3.933, 14.167], [8.435, 2.931, 7.065], [2.24, 8.951, 9.712], [5.665, 3.778, 12.252], [1.962, 6.988, 16.042], [4.499, 1.034, 11.15], [1.352, 7.004, 6.317], [7.817, 1.752, 6.08], [5.42, 7.312, 5.229], [9.778, 3.491, 6.365], [0.893, 5.333, 10.611], [3.579, 0.453, 5.874], [8.052, 2.595, 12.083], [2.006, 3.444, 6.254], [3.602, 8.439, 10.599], [9.753, 10.49, 5.723], [1.272, 7.04, 7.95], [2.533, 7.83, 17.269], [5.799, 8.831, 5.796], [4.062, 10.065, 10.803], [2.869, 7.014, 5.768], [3.758, 1.913, 12.347], [7.788, 0.97, 8.846], [6.238, 1.427, 8.635], [0.658, 9.84, 6.219], [7.074, 4.07, 10.153], [2.009, 0.063, 5.664], [3.12, 6.746, 10.46], [0.725, 9.852, 7.828], [8.204, 0.547, 10.341], [3.436, 8.391, 12.292], [3.978, 0.544, 7.452], [3.627, 3.347, 6.077], [2.318, 5.68, 11.313], [10.385, 7.582, 9.643], [5.976, 8.555, 7.389], [4.214, 4.76, 5.478], [7.401, 4.099, 7.588], [3.087, 4.281, 11.621], [9.145, 5.393, 9.184], [4.064, 1.905, 9.802], [7.222, 4.004, 11.786], [4.134, 3.496, 12.598], [7.644, 1.007, 11.858], [0.44, 6.469, 16.194], [0.997, 8.494, 8.848], [7.934, 5.205, 12.481], [4.566, 9.791, 5.313], [4.319, 6.324, 5.973], [8.154, 0.078, 13.001], [1.941, 6.275, 12.786], [6.856, 4.373, 23.239], [9.444, 2.62, 24.337], [4.193, 9.622, 24.33], [9.984, 5.323, 17.608], [9.446, 9.62, 24.335], [8.297, 0.873, 24.763], [5.447, 6.121, 22.754], [2.726, 6.122, 22.95], [1.61, 4.373, 23.241], [5.371, 5.856, 20.543], [0.296, 3.797, 18.521], [0.137, 2.814, 20.508], [9.443, 6.119, 24.337], [5.487, 4.376, 24.714], [6.318, 7.831, 20.935], [1.089, 6.157, 18.996], [0.237, 7.875, 24.703], [4.245, 4.031, 20.321], [6.32, 6.114, 18.85], [1.61, 7.873, 23.234], [8.327, 4.821, 16.665], [8.296, 4.373, 24.765], [1.251, 0.725, 21.148], [0.236, 4.368, 24.711], [7.492, 7.658, 17.147], [1.452, 4.518, 21.109], [2.303, 7.844, 19.281], [2.614, 0.596, 19.526], [3.708, 9.2, 19.795], [6.859, 7.868, 23.235], [2.839, 5.645, 15.761], [2.723, 2.625, 22.953], [6.766, 0.862, 21.08], [3.601, 3.956, 17.663], [2.057, 2.501, 19.557], [0.198, 2.615, 22.755], [5.623, 2.63, 20.693], [7.977, 6.119, 22.943], [8.974, 9.489, 18.958], [5.444, 2.631, 22.754], [6.86, 0.873, 23.235], [2.723, 9.623, 22.942], [10.318, 9.669, 20.562], [5.486, 0.874, 24.702], [7.838, 0.728, 18.808], [5.396, 9.786, 20.658], [8.297, 7.866, 24.763], [6.632, 4.344, 21.149], [7.972, 2.624, 22.949], [3.046, 7.876, 24.76], [9.419, 4.326, 20.858], [4.194, 2.624, 24.34], [1.252, 7.896, 21.062], [1.607, 0.872, 23.236], [9.17, 7.903, 20.886], [3.046, 0.871, 24.761], [4.24, 1.042, 20.668], [0.195, 9.624, 22.75], [5.487, 7.873, 24.706], [7.725, 7.886, 19.191], [2.479, 4.493, 19.266], [3.046, 4.376, 24.771], [4.195, 6.123, 24.339], [10.266, 6.115, 20.712], [5.446, 9.618, 22.747], [3.606, 0.891, 17.756], [8.13, 0.962, 17.005], [6.105, 2.253, 18.71], [0.202, 6.118, 22.756], [9.034, 6.302, 18.995], [0.237, 0.868, 24.709], [7.969, 9.62, 22.953], [9.433, 1.227, 20.057], [5.087, 9.238, 16.287], [6.036, 1.029, 11.588], [1.192, 9.64, 19.06], [7.626, 7.938, 11.639], [3.565, 6.354, 19.79], [2.198, 7.963, 14.709], [0.931, 2.004, 10.171], [9.537, 9.452, 15.627], [4.455, 2.443, 17.891], [6.888, 5.925, 17.04], [6.99, 2.614, 15.14], [6.445, 9.669, 18.972], [10.256, 4.499, 13.885]]}, "structure_after_r2SCAN": {"cell_angstrom": [10.5, 10.5, 30.0], "elements": "Si O Si O O Si Si O Si O O O O Si O Si O O O O Si O Si O O Si Si Si O O O O Si O O Si O O O Si O O O Si O Si O O O O O O O Si Si O O O O O O O Si Si Si O Si O O Si O O Hf Hf Hf Hf Hf O O O Hf Hf O Hf Hf O O O O O O Hf O O O O O O Hf Hf O Hf O O O O O O Hf O O O Hf O Hf O Hf Hf O O O O O Hf O Hf O O O O O Hf Hf O Hf Hf O O O O O O O O O Cs O O Cs O O Cs Cs Ga Ga Cs O Cs", "tags": "11110010100100000000010111100001010100101010001010110011000111111111001122212222211122112112121211111212111212122212112122121212122112212111212211111111111111", "positions_angstrom": [[7.564, 4.933, 8.976], [5.376, 5.114, 15.952], [2.902, 7.266, 13.464], [4.24, 6.466, 13.968], [0.617, 8.298, 5.721], [5.634, 7.336, 8.402], [4.09, 5.201, 15.039], [6.863, 6.361, 8.851], [0.114, 5.807, 9.272], [8.092, 10.269, 7.797], [0.619, 5.64, 5.857], [4.94, 8.014, 9.706], [3.835, 1.949, 5.231], [0.667, 4.243, 6.687], [4.625, 6.351, 7.576], [8.202, 0.136, 6.203], [4.425, 3.103, 7.472], [7.179, 9.641, 5.391], [0.771, 4.534, 8.285], [8.822, 2.155, 8.432], [4.677, 1.736, 8.311], [3.83, 3.827, 14.147], [8.435, 2.931, 7.065], [2.151, 8.879, 9.77], [5.564, 3.696, 12.246], [1.785, 6.836, 16.065], [4.444, 0.965, 11.146], [1.352, 7.004, 6.317], [7.817, 1.752, 6.08], [5.42, 7.312, 5.229], [9.778, 3.491, 6.365], [0.832, 5.292, 10.633], [3.579, 0.453, 5.874], [7.966, 2.575, 12.05], [2.006, 3.444, 6.254], [3.532, 8.366, 10.63], [9.753, 10.49, 5.723], [1.272, 7.04, 7.95], [2.308, 7.654, 17.327], [5.799, 8.831, 5.796], [3.983, 9.998, 10.835], [2.869, 7.014, 5.768], [3.677, 1.824, 12.335], [7.788, 0.97, 8.846], [6.238, 1.427, 8.635], [0.658, 9.84, 6.219], [6.94, 4.044, 10.137], [2.009, 0.063, 5.664], [3.088, 6.672, 10.48], [0.725, 9.852, 7.828], [8.182, 0.538, 10.338], [3.372, 8.3, 12.332], [3.978, 0.544, 7.452], [3.627, 3.347, 6.077], [2.264, 5.613, 11.324], [10.302, 7.521, 9.589], [5.976, 8.555, 7.389], [4.214, 4.76, 5.478], [7.401, 4.099, 7.588], [3.01, 4.196, 11.592], [9.106, 5.271, 9.238], [4.037, 1.844, 9.792], [7.108, 3.963, 11.773], [4.035, 3.408, 12.592], [7.592, 0.98, 11.85], [0.261, 6.311, 16.2], [0.942, 8.453, 8.847], [7.8, 5.18, 12.456], [4.566, 9.791, 5.313], [4.319, 6.324, 5.973], [8.098, 0.069, 13.002], [1.868, 6.194, 12.79], [6.49, 4.162, 23.311], [9.078, 2.409, 24.41], [3.827, 9.412, 24.402], [9.752, 5.176, 17.645], [9.08, 9.409, 24.407], [7.931, 0.663, 24.835], [5.081, 5.91, 22.827], [2.36, 5.911, 23.022], [1.244, 4.162, 23.314], [5.049, 5.65, 20.606], [-0.023, 3.624, 18.576], [-0.197, 2.612, 20.586], [9.077, 5.908, 24.409], [5.121, 4.165, 24.786], [5.976, 7.616, 21.01], [0.785, 5.976, 19.033], [-0.129, 7.664, 24.776], [3.912, 3.815, 20.344], [6.023, 5.907, 18.917], [1.244, 7.663, 23.306], [8.108, 4.686, 16.672], [7.93, 4.162, 24.838], [0.904, 0.505, 21.216], [-0.13, 4.158, 24.784], [7.204, 7.499, 17.231], [1.103, 4.329, 21.167], [1.994, 7.643, 19.346], [2.276, 0.391, 19.606], [3.372, 9.006, 19.878], [6.493, 7.657, 23.308], [2.668, 5.508, 15.742], [2.357, 2.414, 23.026], [6.418, 0.66, 21.142], [3.221, 3.764, 17.701], [1.713, 2.3, 19.639], [-0.168, 2.404, 22.828], [5.267, 2.422, 20.769], [7.611, 5.908, 23.016], [8.644, 9.298, 19.057], [5.078, 2.42, 22.826], [6.494, 0.662, 23.308], [2.357, 9.413, 23.014], [9.996, 9.448, 20.64], [5.12, 0.664, 24.775], [7.495, 0.531, 18.931], [5.055, 9.577, 20.74], [7.931, 7.655, 24.835], [6.276, 4.131, 21.219], [7.606, 2.414, 23.021], [2.68, 7.666, 24.833], [9.079, 4.122, 20.913], [3.828, 2.414, 24.412], [0.914, 7.696, 21.118], [1.241, 0.662, 23.308], [8.825, 7.678, 20.959], [2.68, 0.66, 24.834], [3.892, 0.836, 20.747], [-0.171, 9.413, 22.822], [5.121, 7.662, 24.779], [7.407, 7.682, 19.291], [2.146, 4.292, 19.328], [2.68, 4.165, 24.843], [3.829, 5.913, 24.412], [9.942, 5.895, 20.774], [5.08, 9.408, 22.819], [3.245, 0.708, 17.839], [7.8, 0.773, 17.126], [5.743, 2.038, 18.782], [-0.164, 5.907, 22.829], [8.747, 6.11, 19.021], [-0.129, 0.657, 24.782], [7.603, 9.409, 23.026], [9.097, 1.033, 20.144], [4.866, 9.16, 16.4], [5.984, 0.951, 11.565], [0.857, 9.426, 19.112], [7.167, 7.914, 12.016], [3.238, 6.151, 19.876], [2.08, 7.84, 14.746], [0.873, 1.942, 10.294], [9.49, 9.326, 16.064], [4.089, 2.266, 17.979], [6.665, 5.751, 17.126], [6.849, 2.447, 15.206], [6.12, 9.454, 19.065], [10.092, 4.436, 13.875]]}, "run_times": ["melt and quench of 2 cells with the learned potential PET-MAD, 64 runs (158 atoms): 3,193 to 6,081 s each on 4 vCPUs (AMD EPYC).", "r²SCAN relaxation, 125 runs (158 atoms): 126 to 1,366 s each on 16 vCPUs (AMD EPYC, Intel Xeon).", "HSE06 single point, 4 runs (158 atoms): 643 to 978 s each on 16 vCPUs (AMD EPYC, Intel Xeon)."]}